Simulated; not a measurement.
{"formula": "BaCaCuGeSi2", "space_group": "Fmmm", "property": "plasma frequency and Fermi velocity", "method": {"name": "r²SCAN", "program": "The DFT code and BoltzTraP2 26.3.1", "known_error": "In our tests on 28 metals, its plasma frequencies missed the measured ones by 13% in the median and were mostly too high, most of all in the magnets Fe and FeSn, at 1.7 and 2.6 times the measured."}, "notes": ["BoltzTraP2 interpolated the bands from 911 irreducible k-points. The sums over the Fermi surface are at 300 K, without spin–orbit coupling. The plasma frequency is Drude's, unscreened. All electrons are taken to have one mean free path λ, which isn't calculated. Correlations that make electrons heavier are left out."], "structure": {"cell": {"a": 8.249, "b": 9.362, "c": 14.516}, "sites": [["Ba", "8f", 0.25, 0.25, 0.25], ["Ca", "8h", 0, 0.2417, 0], ["Cu", "8i", 0, 0, 0.3405], ["Ge", "8i", 0, 0, 0.1623], ["Si", "16n", 0.2414, 0, 0.4201]], "relaxed_in": "r²SCAN", "starting_structure": "a calculated one from the Open Quantum Materials Database"}, "values": {"plasma_frequency_eV": 1.61, "rms_fermi_velocity_1e5_m_per_s": 3.81, "resistivity_times_mean_free_path_1e-16_ohm_m2": 76.8, "lowest_plasma_frequency_eV": 0.96, "highest_plasma_frequency_eV": 2.37, "resistivity_times_mean_free_path_along_best_axis_1e-16_ohm_m2": 36.5, "resistivity_times_mean_free_path_along_worst_axis_1e-16_ohm_m2": 176}, "ground_state": {"method": "r²SCAN", "program": "dft", "energy_above_hull_meV_per_atom": 52, "magnetic_order": "none"}, "notes_on_the_results": {"notes": ["The plasma frequency is 2.37 eV along a, 1.10 along b and 0.96 along c, with a root mean square of 1.61. On their own k-mesh, these sums have 0.16 states per eV and atom at the Fermi level.", "The resistivity times λ is 36.5 × 10⁻¹⁶ Ω m² along a, 166 along b and 176 along c, with a harmonic mean of 76.8."]}, "run_times": {"this_property": ["r²SCAN single point with band energies, 7 runs (12 atoms, 189 k-points): from 14 s (bands at 62 k-points) to 46 s (bands at 911 k-points) on 16 vCPUs (AMD EPYC), summing to 3.5 min.", "BoltzTraP2, band interpolation and Boltzmann transport, 4 runs (12 atoms, 6 bands): from 3 s (62 irreducible k-points) to 8 s (911 irreducible k-points) on 4 vCPUs (AMD EPYC), summing to 18 s.", "Together these used 56 vCPU-minutes."]}}